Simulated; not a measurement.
{"formula": "La2Pd3PtGa2", "space_group": "P3m1", "property": "plasma frequency and Fermi velocity", "method": {"name": "r²SCAN", "program": "The DFT code and BoltzTraP2 26.3.1", "known_error": "In our tests on 28 metals, its plasma frequencies missed the measured ones by 13% in the median and were mostly too high, most of all in the magnets Fe and FeSn, at 1.7 and 2.6 times the measured."}, "notes": ["BoltzTraP2 interpolated the bands from 414 irreducible k-points. The sums over the Fermi surface are at 300 K, without spin–orbit coupling. The plasma frequency is Drude's, unscreened. All electrons are taken to have one mean free path λ, which isn't calculated. Correlations that make electrons heavier are left out."], "values": {"plasma_frequency_eV": 4.57, "rms_fermi_velocity_1e5_m_per_s": 5.9, "resistivity_times_mean_free_path_1e-16_ohm_m2": 15.0, "lowest_plasma_frequency_eV": 3.15, "highest_plasma_frequency_eV": 5.13, "resistivity_times_mean_free_path_along_best_axis_1e-16_ohm_m2": 12.5, "resistivity_times_mean_free_path_along_worst_axis_1e-16_ohm_m2": 25.0}, "structure": {"cell": {"a": 4.425, "c": 9.732}, "sites": [["La", "1a", 0, 0, 0], ["La", "1b", "1/3", "2/3", 0.494], ["Pd", "1a", 0, 0, 0.3202], ["Pd", "1a", 0, 0, 0.6784], ["Pd", "1b", "1/3", "2/3", 0.806], ["Pt", "1b", "1/3", "2/3", 0.1794], ["Ga", "1c", "2/3", "1/3", 0.2412], ["Ga", "1c", "2/3", "1/3", 0.745]], "relaxed_in": "r²SCAN", "starting_structure": "a calculated one from the Open Quantum Materials Database"}, "ground_state": {"method": "r²SCAN", "program": "dft", "energy_above_hull_meV_per_atom": 36, "magnetic_order": "none"}, "notes_on_the_results": {"notes": ["The plasma frequency is 5.13 eV in the ab plane and 3.15 along c, with a root mean square of 4.57. On their own k-mesh, these sums have 0.47 states per eV and atom at the Fermi level.", "The resistivity times λ is 12.5 × 10⁻¹⁶ Ω m² in the ab plane and 25.0 along c, with a harmonic mean of 15.0."]}, "run_times": {"this_property": ["r²SCAN single point with band energies (8 atoms, 300 k-points, bands at 60 k-points): 23 s on 4 vCPUs (AMD EPYC).", "r²SCAN single point with band energies, 4 runs (8 atoms, 300 k-points): from 11 s (bands at 165 k-points) to 37 s (bands at 414 k-points) on 16 vCPUs (AMD EPYC), summing to 95 s.", "BoltzTraP2, band interpolation and Boltzmann transport, 3 runs (8 atoms, 6 bands): from 8 s (60 irreducible k-points) to 9 s (414 irreducible k-points) on 4 vCPUs (AMD EPYC), summing to 25 s.", "Together these used 29 vCPU-minutes."]}}